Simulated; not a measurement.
{"formula": "Zr4AgAu3", "space_group": "P4mm", "property": "Bader charges", "method": {"name": "r²SCAN, with Bader's analysis of the density", "program": "our DFT code", "known_error": "In our tests on over 100 crystals, our DFT code's and VASP's mean charges of an element differed by 0.01 e in the median, and by about 0.3 e at most, in perchlorates, where our DFT code's match a calculation with all the electrons."}, "notes": ["Sites are numbered by element in the order of the structure's list, and are given only where an element's atoms differ by 0.05 e or more.", "A Bader charge is not an oxidation state: in a salt it's usually smaller, and in an alloy it also counts how the atoms share the space.", "Our own script averages the atoms' charges, and gives any maximum of the density on a bond between two like atoms of a non-metal or metalloid to those atoms.", "Electrons between the atoms, as in an electride, count as an atom's unless the density has a maximum there.", "The values leave out spin–orbit coupling."], "structure": {"cell": {"a": 4.985, "c": 6.411}, "sites": [["Zr", "1a", 0, 0, 0], ["Zr", "1b", 0.5, 0.5, 0.0078], ["Zr", "2c", 0.5, 0, 0.7055], ["Ag", "1a", 0, 0, 0.4687], ["Au", "1b", 0.5, 0.5, 0.4819], ["Au", "2c", 0.5, 0, 0.2289]], "relaxed_in": "r²SCAN", "starting_structure": "a calculated one from the Open Quantum Materials Database"}, "values": {"mean_charges_e": {"Zr": 0.99, "Ag": -0.62, "Au": -1.12}, "charges_of_unlike_sites_e": {"Zr1": 0.64, "Zr2": 1.23, "Zr3": 1.05}, "mean_basin_volumes_Å3": {"Zr": 17.5, "Ag": 20.0, "Au": 23.1}}, "ground_state": {"method": "r²SCAN", "program": "our DFT code", "energy_above_hull_meV_per_atom": 0, "magnetic_order": "none"}, "run_times": {"this_property": ["Our DFT code, r²SCAN single point with Bader charges (8 atoms, 588 k-points): 54 s on 4 vCPUs (AMD EPYC)."]}}